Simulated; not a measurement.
{"formula": "LaNi2Al9", "space_group": "I4_1/amd", "property": "relaxed structure and formation energy", "method": {"name": "r²SCAN", "program": "dft", "known_error": "On alloys and other crystals with few anions or none in our tests, it missed measured formation enthalpies by 0.05 eV per atom and volumes by 1.5% on average. Its competing phases and elements may have used any of our builds. Put on one zero, their energies agreed within 0.13 meV per atom in nine of ten, but about one magnetic run in fifty ended in another state."}, "notes": ["A learned potential took the relaxation's first steps, and DFT finished it. No distortion of lower symmetry was looked for, except any that an order of spins or orbitals brings, so the crystal may be unstable against one.", "The hull is built from a list of measured and predicted phases of these elements, in the same method. Most of those were relaxed by a learned potential and then loosely by DFT, which in a few left the potential's cell as it was.", "In our tests the cohesive energies of 22 transition metals missed by 0.4 eV per atom on average, and a compound carries its elements' errors in proportion.", "The states at the Fermi level are averaged over about 0.1 eV.", "A label such as Al1 counts that element's sites, in the structure's order.", "The formation energy is relative to double hcp La, ferromagnetic fcc Ni and fcc Al.", "Our list of phases has no other structure of this formula, so none was compared."], "structure": {"origin_choice": 2, "cell": {"a": 10.541, "c": 6.978}, "sites": [["La", "4a", 0, 0.75, 0.125], ["Ni", "8d", 0, 0, 0.5], ["Al", "4b", 0, 0.25, 0.375], ["Al", "32i", 0.1232, 0.051, 0.1905]], "relaxed_in": "r²SCAN", "before_relaxation": {"source": "a calculated one from the Alexandria database", "space_group": "I4_1/amd", "origin_choice": 2, "cell": {"a": 10.583, "c": 7.069}, "sites": [["La", "4a", 0, 0.75, 0.125], ["Ni", "8d", 0, 0, 0.5], ["Al", "4b", 0, 0.25, 0.375], ["Al", "32i", 0.1231, 0.0509, 0.1891]]}}, "values": {"formation_energy_eV_per_atom": -0.413, "energy_above_hull_meV_per_atom": 29, "cohesive_energy_eV_per_atom": 4.21, "band_gap_eV": 0.0, "states_at_fermi_level_per_eV_per_atom": 0.41, "unenhanced_sommerfeld_coefficient_mJ_per_K2_per_mol_of_atoms": 0.98, "density_g_per_cm3": 4.28, "volume_Å3_per_atom": 16.15, "magnetic_order": "none", "dimensions_of_bonding": 3, "is_polar": false, "nearest_neighbours_Å": {"Ni–Al": 2.52, "La–Al": 3.31}, "neighbours": {"La": "18 Al (8 at 3.31, 8 at 3.46 and 2 at 3.49 Å) and 4 Ni at 3.71 Å", "Ni": "10 Al (4 at 2.52, 4 at 2.58 and 2 at 2.78 Å) and 2 La at 3.71 Å", "Al1": "4 Ni at 2.78 Å, 8 Al at 2.78 Å and 2 La at 3.49 Å", "Al2": "2 Ni at 2.52 and 2.58 Å, 8 Al at 2.60 to 2.87 Å and 2 La at 3.31 and 3.46 Å"}, "lowest_mixture_of_other_formulas": [{"formula": "LaNiAl6", "space_group": "P4/mmm", "share_of_atoms": 0.667, "formation_energy_eV_per_atom": -0.458, "structure_is_from": "Alexandria"}, {"formula": "NiAl3", "space_group": "Pnma", "share_of_atoms": 0.333, "formation_energy_eV_per_atom": -0.412, "structure_is_from": "the Materials Project"}], "energy_above_that_mixture_meV_per_atom": 29}, "notes_on_the_results": {"notes": ["The relaxed crystal is itself among the listed phases, one from Alexandria.", "No lower state came from starting with parallel or opposed spins."]}, "run_times": {"relaxation_and_ground_state": ["The learned potential PET-OMat, first guess at the structure, which DFT may not use (24 atoms): 12 s on 4 vCPUs (AMD EPYC).", "r²SCAN single point, 2 runs (24 atoms): 13 s (96 k-points, light settings) and 26 s (32 k-points, spin-polarised) on 4 vCPUs (AMD EPYC).", "r²SCAN single point, 9 runs: from 10 s (24 atoms, 96 k-points, spin-polarised, light settings) to 24 s (48 atoms, 48 k-points, spin-polarised, light settings) on 16 vCPUs (AMD EPYC), summing to 2.1 min.", "r²SCAN relaxation, 2 runs (24 atoms, 5 steps): 14 s (96 k-points) and 19 s (256 k-points) on 16 vCPUs (AMD EPYC).", "r²SCAN single point with band energies (24 atoms, 160 k-points, bands at 81 k-points): 14 s on 16 vCPUs (AMD EPYC).", "Together these used 50 vCPU-minutes."]}}